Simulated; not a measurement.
{"formula": "Sc3AlN", "space_group": "Pm-3m", "property": "plasma frequency and Fermi velocity", "method": {"name": "r²SCAN", "program": "The DFT code and BoltzTraP2 26.3.1", "known_error": "In our tests on 28 metals, its plasma frequencies missed the measured ones by 13% in the median and were mostly too high, most of all in the magnets Fe and FeSn, at 1.7 and 2.6 times the measured."}, "notes": ["BoltzTraP2 interpolated the bands from 110 irreducible k-points. The sums over the Fermi surface are at 300 K, without spin–orbit coupling. The plasma frequency is Drude's, unscreened. All electrons are taken to have one mean free path λ, which isn't calculated. Correlations that make electrons heavier are left out."], "values": {"plasma_frequency_eV": 3.08, "rms_fermi_velocity_1e5_m_per_s": 3.56, "resistivity_times_mean_free_path_1e-16_ohm_m2": 18.9}, "structure": {"cell": {"a": 4.404}, "sites": [["Sc", "3c", 0, 0.5, 0.5], ["Al", "1a", 0, 0, 0], ["N", "1b", 0.5, 0.5, 0.5]], "relaxed_in": "r²SCAN", "starting_structure": "a calculated one, made by putting other elements into a structure from the Materials Project or the Crystallography Open Database and relaxing it with the learned potential PET-OMat"}, "ground_state": {"method": "r²SCAN", "program": "dft", "energy_above_hull_meV_per_atom": 0, "magnetic_order": "none"}, "run_times": {"this_property": ["r²SCAN single point with band energies, 3 runs (5 atoms, 500 k-points): from 5 s (bands at 44 k-points) to 11 s (bands at 320 k-points) on 4 vCPUs (AMD EPYC), summing to 23 s.", "BoltzTraP2, band interpolation and Boltzmann transport, 2 runs (5 atoms): 2 s (3 bands, 44 irreducible k-points) and 2 s (2 bands, 110 irreducible k-points) on 4 vCPUs (AMD EPYC).", "Together these used 1.8 vCPU-minutes."]}}